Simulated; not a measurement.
{"formula": "LiYbAlCl6", "space_group": "P-31c", "property": "band gap", "method": {"name": "HSE06, without phonons or spin–orbit coupling, but for the values that name the coupling", "program": "dft", "known_error": "In our tests on two compounds of divalent ytterbium, HSE06's gap without spin–orbit coupling was 0.3 and 0.85 eV narrower than the measured one."}, "notes": ["The change that spin–orbit coupling makes to the gap is from HSE06 made self-consistent with it.", "HSE06 puts ytterbium's filled 4f levels too high, so a gap that starts from them is too narrow, and far too narrow with the coupling.", "The remaining notes are on the crystal's structure and ground state.", "r²SCAN binds trivalent Yb too weakly, by about 0.6 eV for each Yb atom beyond its usual error, and divalent YbCl₂ by 0.4, in our tests against measurement.", "r²SCAN puts ytterbium's filled 4f states too high, so the real gap may be much wider than r²SCAN's."], "values": {"band_gap_eV": 3.39, "gap_type": "direct", "valence_top_at": "Γ", "conduction_bottom_at": "Γ", "least_direct_gap_eV": 3.39, "band_gap_with_spin_orbit_eV": 2.75, "least_direct_gap_with_spin_orbit_eV": 2.75}, "structure": {"cell": {"a": 6.287, "c": 11.758}, "sites": [["Li", "2c", "1/3", "2/3", 0.25], ["Yb", "2b", 0, 0, 0], ["Al", "2d", "2/3", "1/3", 0.25], ["Cl", "12i", 0.0227, 0.3684, 0.6358]], "relaxed_in": "r²SCAN", "starting_structure": "a calculated one from the Open Quantum Materials Database"}, "ground_state": {"method": "r²SCAN", "program": "dft", "energy_above_hull_meV_per_atom": 58, "band_gap_eV": 1.09, "band_gap_with_spin_orbit_eV": 0.58, "magnetic_order": "none"}, "run_times": {"this_property": ["HSE06 single point with band energies (18 atoms, 48 k-points, bands at 3 k-points): 88 s on 16 vCPUs (AMD EPYC).", "HSE06 single point (18 atoms, 12 k-points): 60 s on 16 vCPUs (Intel Xeon).", "HSE06+SOC single point (18 atoms, 12 k-points): 4.7 min on 16 vCPUs (Intel Xeon).", "Together these used 1.9 vCPU-hours."]}}